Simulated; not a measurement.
{"series": "an adatom's exchange into the top layer, as the strain changes (dopant: Pb; crystal: Si; face: (001)-2×1; cover: none)", "what_changes": "the strain", "about": "These values are gathered from the members' own records, and the series may have further members that aren't given here. A pair of members is compared in the methods that have both. The methods disagree on it if two put it in opposite orders, each by more than any stated margin, and it's otherwise too close to tell if one is within that margin. Signs are counted likewise. A percentage is null where the mean size is within the margin. Agreement between methods doesn't show that they're right.", "quantities": [{"quantity": "the barrier from the lowest earlier minimum on the surface to the saddle, in eV", "methods_and_checks": ["Plane-wave PAW DFT on slabs in the DFT code, with no zero-point terms. A learned potential proposed the structures, r²SCAN+rVV10 converged them, and any other method is a single point on those. This sort of step hasn't been checked against measurements. Where 17 of our saddles' energies from the gas were set against experiments, mostly for small molecules on silicon and metals, r²SCAN+rVV10 was off by 0.38 eV on average (70% of their mean size), and too low in 16. On the same structures the error was 0.30 eV (55%) in rev-vdW-DF2, 0.28 eV (51%) in RPBE. RPBE has no dispersion term, so can put a state that dispersion binds, as it does a large adsorbed molecule, far too high. The methods' agreement is therefore also counted without it."], "members": [{"member": "strained by −3.0% in its plane", "note": "Its own record lists a doubt. ", "r²SCAN+rVV10": 1.41, "HSE06-D3(BJ)": 1.56, "rev-vdW-DF2": 1.37, "RPBE": 1.37}, {"member": "strained by −1.5% in its plane", "note": "Its own record lists a doubt. ", "r²SCAN+rVV10": 1.35, "HSE06-D3(BJ)": 1.49, "rev-vdW-DF2": 1.32, "RPBE": 1.33}, {"member": "none", "note": "No path was found."}, {"member": "strained by +1.5% in its plane", "note": "Its own record lists a doubt. In one of its states a bare dimer is flat, and the methods disagree on what that costs. ", "r²SCAN+rVV10": 1.7, "HSE06-D3(BJ)": 1.7, "rev-vdW-DF2": 1.86, "RPBE": 2.09}, {"member": "strained by +3.0% in its plane", "note": "No path was found."}], "agreement": {"margin": 0.03, "all methods but RPBE": {"on_each_member's_sign": {"agree": 3, "disagree": 0}, "on_each_pair's_order": {"agree": 3, "disagree": 0}}, "all methods": {"on_each_member's_sign": {"agree": 3, "disagree": 0}, "on_each_pair's_order": {"agree": 3, "disagree": 0}}, "HSE06-D3(BJ) against r²SCAN+rVV10": {"on_each_member's_sign": {"agree": 3, "disagree": 0}, "on_each_pair's_order": {"agree": 3, "disagree": 0}, "mean_difference": 0.0967, "mean_absolute_difference_as_percent_of_the_mean_size": 6.5, "mean_absolute_difference_in_changes_between_members_as_percent_of_their_mean_size": 42.9}, "rev-vdW-DF2 against r²SCAN+rVV10": {"on_each_member's_sign": {"agree": 3, "disagree": 0}, "on_each_pair's_order": {"agree": 3, "disagree": 0}, "mean_difference": 0.03, "mean_absolute_difference_as_percent_of_the_mean_size": 5.2, "mean_absolute_difference_in_changes_between_members_as_percent_of_their_mean_size": 57.1}, "RPBE against r²SCAN+rVV10": {"on_each_member's_sign": {"agree": 3, "disagree": 0}, "on_each_pair's_order": {"agree": 3, "disagree": 0}, "mean_difference": 0.11, "mean_absolute_difference_as_percent_of_the_mean_size": 10.1, "mean_absolute_difference_in_changes_between_members_as_percent_of_their_mean_size": 122.9}}}, {"quantity": "the largest rise on the whole way from the reactants to the products, any desorption included, in eV", "methods_and_checks": ["Plane-wave PAW DFT on slabs in the DFT code, with no zero-point terms. A learned potential proposed the structures, r²SCAN+rVV10 converged them, and any other method is a single point on those. This sort of step hasn't been checked against measurements. Where 17 of our saddles' energies from the gas were set against experiments, mostly for small molecules on silicon and metals, r²SCAN+rVV10 was off by 0.38 eV on average (70% of their mean size), and too low in 16. On the same structures the error was 0.30 eV (55%) in rev-vdW-DF2, 0.28 eV (51%) in RPBE. RPBE has no dispersion term, so can put a state that dispersion binds, as it does a large adsorbed molecule, far too high. The methods' agreement is therefore also counted without it."], "members": [{"member": "strained by −3.0% in its plane", "note": "Its own record lists a doubt. ", "r²SCAN+rVV10": 1.41, "HSE06-D3(BJ)": 1.56, "rev-vdW-DF2": 1.37, "RPBE": 1.37}, {"member": "strained by −1.5% in its plane", "note": "Its own record lists a doubt. ", "r²SCAN+rVV10": 1.35, "HSE06-D3(BJ)": 1.49, "rev-vdW-DF2": 1.32, "RPBE": 1.33}, {"member": "none", "note": "No path was found."}, {"member": "strained by +1.5% in its plane", "note": "Its own record lists a doubt. In one of its states a bare dimer is flat, and the methods disagree on what that costs. ", "r²SCAN+rVV10": 1.7, "HSE06-D3(BJ)": 1.7, "rev-vdW-DF2": 1.86, "RPBE": 2.09}, {"member": "strained by +3.0% in its plane", "note": "No path was found."}], "agreement": {"margin": 0.03, "all methods but RPBE": {"on_each_member's_sign": {"agree": 3, "disagree": 0}, "on_each_pair's_order": {"agree": 3, "disagree": 0}}, "all methods": {"on_each_member's_sign": {"agree": 3, "disagree": 0}, "on_each_pair's_order": {"agree": 3, "disagree": 0}}, "HSE06-D3(BJ) against r²SCAN+rVV10": {"on_each_member's_sign": {"agree": 3, "disagree": 0}, "on_each_pair's_order": {"agree": 3, "disagree": 0}, "mean_difference": 0.0967, "mean_absolute_difference_as_percent_of_the_mean_size": 6.5, "mean_absolute_difference_in_changes_between_members_as_percent_of_their_mean_size": 42.9}, "rev-vdW-DF2 against r²SCAN+rVV10": {"on_each_member's_sign": {"agree": 3, "disagree": 0}, "on_each_pair's_order": {"agree": 3, "disagree": 0}, "mean_difference": 0.03, "mean_absolute_difference_as_percent_of_the_mean_size": 5.2, "mean_absolute_difference_in_changes_between_members_as_percent_of_their_mean_size": 57.1}, "RPBE against r²SCAN+rVV10": {"on_each_member's_sign": {"agree": 3, "disagree": 0}, "on_each_pair's_order": {"agree": 3, "disagree": 0}, "mean_difference": 0.11, "mean_absolute_difference_as_percent_of_the_mean_size": 10.1, "mean_absolute_difference_in_changes_between_members_as_percent_of_their_mean_size": 122.9}}}, {"quantity": "the reaction energy, in eV"}]}